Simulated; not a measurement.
{"formula": "Ba3PdAg", "space_group": "Cmcm", "property": "orbital make-up of the electronic states", "method": {"name": "r²SCAN, with Löwdin's projections of the states", "program": "our DFT code", "known_error": "In our tests on 61 crystals, our DFT code and VASP agreed within 0.05 eV on a centre and 1 point on a share nine times in ten, but another choice of orbitals often changes a share by 10 to 60% of itself, and typically moves a centre by 0.1 eV, or by 0.3 for an early metal's d and 0.7 for a metal's p."}, "notes": ["Our DFT code projects the states on free atoms' orbitals, made orthogonal by Löwdin's method, and our own script averages over energy, so counts and shares are approximate.", "A shell's centre is the mean energy of the middle 80% of its filled states, over all its element's atoms, and its marks are the means around their 10% and 90% points. Its count includes its share of the bonds, so a formally empty shell has one too.", "Energies are from the Fermi level, and states are counted down to −12 eV, or −17 for Ba 5p. A shell may have gaps between its marks, so its centre is a mean and needn't be a level. Weight in a distant band can pull a mark far out, and the centre too.", "Densities of states are of both spins, and are converged to about 5%, except beside narrow peaks and in dips. Those at the Fermi level are averaged over about 0.1 eV, so beside a steep edge they take in its tail.", "The rest of the states lies in shells that aren't named, such as most elements' outer s, or in no orbital, as between the atoms. Most metals' empty p shells aren't projected on, so their neighbours' counts and shares take in part of that weight.", "The empty d shell of Ba is projected on for the shares, and not for the counts.", "The d shell of Ba is wide enough to take in part of the neighbours' states, so its weight at the Fermi level can be too high.", "These states are calculated without spin–orbit coupling, which would split Ba 5p."], "structure": {"cell": {"a": 4.639, "b": 15.142, "c": 11.553}, "sites": [["Ba", "4c", 0, 0.0827, 0.25], ["Ba", "8f", 0, 0.3645, 0.061], ["Pd", "4a", 0, 0, 0], ["Ag", "4c", 0, 0.7495, 0.25]], "relaxed_in": "r²SCAN", "starting_structure": "a calculated one from the Alexandria database"}, "values": {"filled_shells": {"Ba 5p": {"electrons_per_atom": 6.0, "centre_eV": -14.4, "lower_mark_eV": -14.6, "upper_mark_eV": -14.2}, "Pd 4d": {"electrons_per_atom": 9.7, "centre_eV": -3.01, "lower_mark_eV": -3.2, "upper_mark_eV": -2.8}, "Ag 4d": {"electrons_per_atom": 9.9, "centre_eV": -4.86, "lower_mark_eV": -4.9, "upper_mark_eV": -4.8}}, "states_at_the_fermi_level_per_eV_per_atom": 0.68, "mean_states_per_eV_per_atom_in_ranges_from_the_fermi_level": {"−1.5 to 0 eV": 0.4, "−0.3 to 0 eV": 0.58, "0 to 0.3 eV": 0.74, "0 to 1.5 eV": 1.33}, "shares_at_the_fermi_level_percent": {"Ba 5d": 66, "Pd 4d": 1, "the rest": 32}, "states_at_the_fermi_level_per_eV_per_atom_of_its_element": {"Ba 5d": 0.75, "Pd 4d": 0.038, "Ag 4d": 0.015}}, "ground_state": {"method": "r²SCAN", "program": "our DFT code", "energy_above_hull_meV_per_atom": 34, "magnetic_order": "none"}, "notes_on_the_results": {"notes": ["Within 1.5 eV of the Fermi level the density of states, per eV and atom and averaged over about 0.1 eV, is highest (2.11) at +1.15 eV. Within 1.5 eV of the Fermi level it is lowest (0.029) at −1.35 eV."]}, "run_times": {"this_property": ["Our DFT code, r²SCAN single point with density of states, 2 runs (10 atoms, 192 k-points, 1,350-point k-mesh for the density of states): 48 to 64 s each on 16 vCPUs (AMD EPYC).", "Of these, the runs added for the analysis of the shells (methods run: r²SCAN) used 13 vCPU-minutes.", "Of these, the runs added for the analysis of the Fermi level (methods run: r²SCAN) used 17 vCPU-minutes.", "A calculation may also rest on runs that weren't added for it."]}}